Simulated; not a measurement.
{"series": "Cl in place of Si at the grain boundaries of WSi2 (C11b)", "what_changes": "the boundary", "about": "These values are gathered from the members' own records, and the series may have further members that aren't given here. A pair of members is compared in the methods that have both. The methods disagree on it if two put it in opposite orders, each by more than any stated margin, and it's otherwise too close to tell if one is within that margin. Signs are counted likewise. A percentage is null where the mean size is within the margin. Agreement between methods doesn't show that they're right.", "quantities": [{"quantity": "segregation energy, in eV: the guest's lowest form at the boundary less its lowest in the bulk, so negative where it's bound", "methods_and_checks": [{"for": ["(103)[010] symmetric tilt boundary", "(211) twin boundary", "(114)[1-10] symmetric tilt boundary"], "about": "r²SCAN relaxations, from a learned potential's search, with the other methods as single points on those structures, scaled to their own lattices. They're at 0 K, with one guest in a small periodic cell. A guest is kept to its named sort of site, in the bulk too, though it may prefer another. In our tests on 6 cases in conducting compounds, twice the area moved the lowest segregation energy by 0.03 eV on average (3% of the mean size, and at most 0.05 eV), and the change in the work of separation by 0.02 eV on average (2% of the mean size, and at most 0.03 eV). Harder searches on other potentials found a form over 0.05 eV lower, in the bulk or at the boundary, in 1 of 20 random cases, and on the faces in 1 of 20. The wider cells were of NiAl, RuAl and TiN, the searches were in those, ZrN and TaN, and neither had a silicide or an antisite. The perfect crystal's energy, from which a segregation energy counts, is corrected to a cell of 432 sites, by a method's own change there, or else by that of r²SCAN (or RPBE, for RPBE+D4). In MoSi2 and WSi2 a defect's energy can converge slowly with the cell's size. So a weak binding's sign may differ at a lower coverage. Too few measurements could be compared to pass or fail our segregation energies in conducting compounds. Against the only one, a loosely measured free energy in NiAl, r²SCAN bound the guest too strongly, by 438% of the measured size."}, {"for": ["(112)[1-10] symmetric tilt boundary"], "about": "r²SCAN relaxations, from a learned potential's search, with the other methods as single points on those structures, scaled to their own lattices. They're at 0 K, with one guest in a small periodic cell. A guest is kept to its named sort of site, in the bulk too, though it may prefer another. In our tests on 6 cases in conducting compounds, twice the area moved the lowest segregation energy by 0.03 eV on average (3% of the mean size, and at most 0.05 eV), and the change in the work of separation by 0.02 eV on average (2% of the mean size, and at most 0.03 eV). Harder searches on other potentials found a form over 0.05 eV lower, in the bulk or at the boundary, in 1 of 20 random cases, and on the faces in 1 of 20. The wider cells were of NiAl, RuAl and TiN, the searches were in those, ZrN and TaN, and neither had a silicide or an antisite. In MoSi2 and WSi2 a defect's energy can converge slowly with the cell's size. So a weak binding's sign may differ at a lower coverage. For Si sites at this twin the two cells' errors mostly cancel, so the perfect crystal's usual cell is kept. Too few measurements could be compared to pass or fail our segregation energies in conducting compounds. Against the only one, a loosely measured free energy in NiAl, r²SCAN bound the guest too strongly, by 438% of the measured size."}], "members": [{"member": "(103)[010] symmetric tilt boundary", "r²SCAN": -1.68, "PBEsol": -1.44, "RPBE": -1.44}, {"member": "(211) twin boundary", "r²SCAN": -1.97, "PBEsol": -1.69, "RPBE": -1.72}, {"member": "(112)[1-10] symmetric tilt boundary", "r²SCAN": -2.47, "PBEsol": -2.08, "RPBE": -2.02}, {"member": "(114)[1-10] symmetric tilt boundary", "r²SCAN": -2.13, "PBEsol": -1.77, "RPBE": -1.79}], "agreement": {"margin": 0.05, "all methods": {"on_each_member's_sign": {"agree": 4, "disagree": 0}, "on_each_pair's_order": {"agree": 6, "disagree": 0}}, "PBEsol against r²SCAN": {"on_each_member's_sign": {"agree": 4, "disagree": 0}, "on_each_pair's_order": {"agree": 6, "disagree": 0}, "mean_difference": 0.318, "mean_absolute_difference_as_percent_of_the_mean_size": 15.4, "mean_absolute_difference_in_changes_between_members_as_percent_of_their_mean_size": 20.9}, "RPBE against r²SCAN": {"on_each_member's_sign": {"agree": 4, "disagree": 0}, "on_each_pair's_order": {"agree": 6, "disagree": 0}, "mean_difference": 0.32, "mean_absolute_difference_as_percent_of_the_mean_size": 15.5, "mean_absolute_difference_in_changes_between_members_as_percent_of_their_mean_size": 28.5}}}, {"quantity": "change in the ideal work of separation, in eV for each guest, when the boundary is parted into two free faces, with the guest in its lowest form on or just under either face", "methods_and_checks": ["r²SCAN relaxations, from a learned potential's search, with the other methods as single points on those structures, scaled to their own lattices. They're at 0 K, with one guest in a small periodic cell. A guest is kept to its named sort of site, in the bulk too, though it may prefer another. In our tests on 6 cases in conducting compounds, twice the area moved the lowest segregation energy by 0.03 eV on average (3% of the mean size, and at most 0.05 eV), and the change in the work of separation by 0.02 eV on average (2% of the mean size, and at most 0.03 eV). Harder searches on other potentials found a form over 0.05 eV lower, in the bulk or at the boundary, in 1 of 20 random cases, and on the faces in 1 of 20. The wider cells were of NiAl, RuAl and TiN, the searches were in those, ZrN and TaN, and neither had a silicide or an antisite. Too few measurements could be compared to pass or fail our changes to cohesion in conducting compounds. r²SCAN had the right sign for 0 of 2 guests that mechanical tests find to strengthen NiAl's boundaries, or for 2 of 2 with the guest left where the cut finds it. No other compound was checked."], "members": [{"member": "(103)[010] symmetric tilt boundary", "r²SCAN": -4.62, "PBEsol": -3.97, "RPBE": -4.3}, {"member": "(211) twin boundary", "r²SCAN": -3.64, "PBEsol": -3.26, "RPBE": -3.47}, {"member": "(112)[1-10] symmetric tilt boundary", "r²SCAN": -2.97, "PBEsol": -2.75, "RPBE": -3.17}, {"member": "(114)[1-10] symmetric tilt boundary", "r²SCAN": -3.85, "PBEsol": -3.54, "RPBE": -3.84}], "agreement": {"margin": 0.05, "all methods": {"on_each_member's_sign": {"agree": 4, "disagree": 0}, "on_each_pair's_order": {"agree": 6, "disagree": 0}}, "PBEsol against r²SCAN": {"on_each_member's_sign": {"agree": 4, "disagree": 0}, "on_each_pair's_order": {"agree": 6, "disagree": 0}, "mean_difference": 0.39, "mean_absolute_difference_as_percent_of_the_mean_size": 10.3, "mean_absolute_difference_in_changes_between_members_as_percent_of_their_mean_size": 26.4}, "RPBE against r²SCAN": {"on_each_member's_sign": {"agree": 4, "disagree": 0}, "on_each_pair's_order": {"agree": 6, "disagree": 0}, "mean_difference": 0.075, "mean_absolute_difference_as_percent_of_the_mean_size": 4.6, "mean_absolute_difference_in_changes_between_members_as_percent_of_their_mean_size": 33.3}}}]}